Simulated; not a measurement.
{"formula": "Li2NiMn3O8", "space_group": "P4_332", "property": "orbital make-up of the electronic states", "method": {"name": "r²SCAN+U (U = 2.4 eV on Ni and 1.7 eV on Mn), with Löwdin's projections of the states", "program": "our DFT code", "known_error": "In our tests on eleven compounds of Cr to Ni, VASP's U, which acts on other orbitals than our DFT code's, gave the d states 1 to 9 points more of the valence edge, in one made the lowest empty state another band's, and moved the d states' centre up by up to 0.4 eV and the anion's p down by up to 0.6 in the five where those were compared, while another choice of orbitals often changes a share by 10 to 60% of itself."}, "notes": ["Our DFT code projects the states on free atoms' orbitals, made orthogonal by Löwdin's method, and our own script averages over energy, so counts and shares are approximate.", "A shell's centre is the mean energy of the middle 80% of its filled states, over all its element's atoms, and its marks are the means around their 10% and 90% points. Its count includes its share of the bonds, so a formally empty shell has one too.", "What a shell has below the lowest energy that is counted, as in the 2s bands of N, O and F, is left out, so its count can be short.", "Energies are from the valence-band top, and states are counted down to −12 eV. A shell may have gaps between its marks, so its centre is a mean and needn't be a level. Weight in a distant band can pull a mark far out, and the centre too.", "The U lowers the filled states of the shell that it acts on and raises the empty ones, so these figures depend on its size.", "The shares of the highest filled and the lowest empty state are means over any states that are degenerate with them. Those within 0.3 eV can differ, since a flatter band nearby can outweigh that state.", "The rest of the states lies in shells that aren't named, such as most elements' outer s, or in no orbital, as between the atoms. Most metals' empty p shells aren't projected on, so their neighbours' counts and shares take in part of that weight.", "The remaining notes are on the crystal's structure and ground state.", "In our tests on oxides, the gap in r²SCAN with a U missed measured ones by 0.5 eV on average, and was about as often too wide as too narrow.", "r²SCAN+U can choose the wrong magnetic order, or give one to a crystal that really has none."], "structure": {"cell": {"a": 8.17}, "sites": [["Li", "8c", 0.5036, 0.5036, 0.5036], ["Ni", "4a", 0.125, 0.125, 0.125], ["Mn", "12d", 0.125, 0.6207, 0.6293], ["O", "8c", 0.3655, 0.3655, 0.3655], ["O", "24e", 0.1, 0.8745, 0.1073]], "relaxed_in": "r²SCAN+U (U = 2.4 eV on Ni and 1.7 eV on Mn)", "starting_structure": "a calculated one from the Materials Project"}, "values": {"filled_shells": {"Ni 3d": {"electrons_per_atom": 8.2, "centre_eV": -2.22, "lower_mark_eV": -5.0, "upper_mark_eV": -0.5}, "Mn 3d": {"electrons_per_atom": 4.8, "centre_eV": -4.06, "lower_mark_eV": -6.1, "upper_mark_eV": -1.5}, "O 2p": {"electrons_per_atom": 5.0, "centre_eV": -3.07, "lower_mark_eV": -5.4, "upper_mark_eV": -1.0}}, "shares_within_0.3_eV_of_the_valence_band_top_percent": {"O 2p": 65, "Ni 3d": 27, "Mn 3d": 6, "the rest": 2}, "shares_within_0.3_eV_of_the_conduction_band_bottom_percent": {"Mn 3d": 54, "O 2p": 36, "Ni 3d": 1, "the rest": 10}, "shares_of_the_highest_filled_state_percent": {"O 2p": 68, "Ni 3d": 25, "Mn 3d": 5, "the rest": 2}, "shares_of_the_lowest_empty_state_percent": {"Mn 3d": 55, "O 2p": 31, "the rest": 14}, "other_spins_edge_below_the_valence_band_top_eV": 0.5, "other_spins_edge_above_the_conduction_band_bottom_eV": 0.68, "top_and_bottom_have_opposite_spins": true}, "ground_state": {"method": "r²SCAN+U", "program": "our DFT code", "energy_above_hull_meV_per_atom": 0, "magnetic_order": "ferrimagnetic"}, "run_times": {"this_property": ["Our DFT code, r²SCAN+U single point with density of states (56 atoms, 3×3×3 k-mesh, 7×7×7 k-mesh for the density of states, spin-polarised): 2.6 min on 16 vCPUs (AMD EPYC)."]}}